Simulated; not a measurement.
{"formula": "Co2TeSe3", "space_group": "C2/m", "property": "magnetic ground state among collinear orders", "method": {"name": "r²SCAN+rVV10", "program": "dft", "known_error": "On metals of V to Ni other than oxides and halides in our tests, it told rightly whether a magnet has a net moment or is an antiferromagnet in 82 of 96, made strong magnets' net moments 14% too large on average, and gave moments to 13 of 22 that have no magnetic order. Its competing phases and elements may have used any of our builds. Put on one zero, their energies agreed within 0.13 meV per atom in nine of ten, but about one magnetic run in fifty ended in another state."}, "notes": ["The values leave out spin–orbit coupling."], "values": {"magnetic_order": "none", "kind_of_order_is_decided_in_this_method": true, "net_moment_μB_per_formula_unit": 0.0}, "structure": {"cell": {"a": 12.174, "b": 3.525, "c": 12.194, "beta": 119.51}, "sites": [["Co", "4i", 0.2438, 0, 0.1188], ["Co", "4i", 0.2486, 0, 0.614], ["Te", "4i", 0.1152, 0, 0.2286], ["Se", "4i", 0.1451, 0, 0.7384], ["Se", "4i", 0.3686, 0, 0.0201], ["Se", "4i", 0.3722, 0, 0.516]], "relaxed_in": "r²SCAN+rVV10", "starting_structure": "a calculated one from the Alexandria database"}, "ground_state": {"method": "r²SCAN+rVV10", "program": "dft", "energy_above_hull_meV_per_atom": 51}, "notes_on_the_results": {"notes": ["No lower state came from starting with parallel or opposed spins."]}}